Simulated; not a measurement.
{"formula": "Na2TlTiCl6", "space_group": "P1", "property": "band gap", "method": {"name": "HSE06, without phonons or spin–orbit coupling, but for the values that name the coupling", "program": "dft", "known_error": "In our tests on 44 magnetic insulators of 3d metals, HSE06 missed the measured gap, mostly an edge of absorption, by 0.7 eV on average, and was usually too wide."}, "notes": ["The least direct gap is taken within one spin.", "Excitations within a partly filled d shell can absorb light far below this gap.", "That is with the moments along c, and is only an estimate, since a magnet's band edges may be other states in the two methods.", "Coordinates of k are in the reciprocal axes of the conventional cell.", "The remaining notes are on the crystal's structure and ground state.", "r²SCAN+U+rVV10 can choose the wrong magnetic order, or give one to a crystal that really has none.", "A U can give moments to a compound with one d electron that really has none, as it does the metal SrVO₃, and VO₂, whose ions really pair.", "With a U, an order of the d orbitals can distort a crystal far more than it really does."], "caution": "The crystal's structure or ground state is in some doubt; see the notes after the results.", "structure": {"cell": {"a": 6.826, "b": 6.893, "c": 7.434, "alpha": 90.52, "beta": 117.07, "gamma": 119.41}, "sites": [["Na", "1a", 0, 0, 0], ["Na", "1a", 0.047, 0.5278, 0.5693], ["Tl", "1a", 0.4288, 0.7124, 0.148], ["Ti", "1a", 0.3871, 0.1931, 0.5771], ["Cl", "1a", 0.1706, 0.361, 0.335], ["Cl", "1a", 0.2247, 0.2594, 0.7894], ["Cl", "1a", 0.5287, 0.1678, 0.3349], ["Cl", "1a", 0.5314, 0.9745, 0.7918], ["Cl", "1a", 0.8192, 0.567, 0.7872], ["Cl", "1a", 0.9742, 0.8112, 0.3339]], "relaxed_in": "r²SCAN+U+rVV10 (U = 1.4 eV on Ti)", "starting_structure": "a calculated one from the Alexandria database"}, "values": {"band_gap_eV": 2.66, "gap_type": "indirect", "valence_top_at": "zone-boundary point k = (0.5, 0, 0)", "conduction_bottom_at": "zone-boundary point k = (0, 0.5, 0)", "least_direct_gap_eV": 2.7, "least_direct_gap_at": "zone-boundary point k = (0, 0.5, 0)", "band_gap_with_spin_orbit_eV": 2.65, "sizes_of_the_largest_moments_within_atomic_spheres_μB": {"Ti": 0.83}}, "ground_state": {"method": "r²SCAN+U+rVV10", "program": "dft", "energy_above_hull_meV_per_atom": 40, "band_gap_eV": 1.66, "band_gap_with_spin_orbit_eV": 1.65, "magnetic_order": "ferromagnetic", "kind_of_order_is_decided_in_this_method": false}, "notes_on_the_results": {"notes": ["Both edges belong to the majority spin.", "The gap with spin–orbit coupling is HSE06's, less the 0.01 eV that the coupling takes from the gap in r²SCAN+U+rVV10 on this structure.", "The remaining notes are on the crystal's structure and ground state.", "The crystal's relaxation began in space group R3 with 10 atoms in the primitive cell, and didn't keep that symmetry.", "The magnetic order is undecided, since the lowest states are too close to rank with confidence.", "The gap depends on the order: in r²SCAN+U+rVV10 and on the same k-points, another state, with opposed spins and no net moment, has a gap that is 0.12 eV wider."]}, "run_times": {"this_property": ["HSE06 single point with band energies (10 atoms, 3×3×3 k-mesh, bands at 7 k-points, spin-polarised): 77 s on 16 vCPUs (Intel Xeon)."]}}